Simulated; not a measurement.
{"formula": "K2S", "space_group": "Fm-3m", "property": "Seebeck coefficient against doping and temperature", "of": {"carriers": "holes"}, "method": {"name": "Boltzmann equation at a constant relaxation time, on r²SCAN's bands with spin–orbit coupling and without rVV10", "program": "The DFT code and BoltzTraP2 26.3.1", "known_error": "In our only tests with gaps over 1 eV in r²SCAN, on three oxides and TiCoSb, whose gaps reach 2.2 eV, it fell short of all 14 measured coefficients, typically by a third."}, "notes": ["BoltzTraP2 interpolated the bands from 47 k-points that symmetry leaves distinct, and misses further points near the edges by about 1 meV.", "Each mass is that of one parabolic band with as many holes and the same conductivity or Seebeck coefficient.", "While one sign of carrier conducts, the coefficient depends on how the relaxation time changes with energy, and not on its length. The second set of values has scattering in proportion to the density of states, which in doped crystals missed measurements by more, nearly always falling short, and sometimes had the wrong sign.", "Doping only moves the Fermi level in the static crystal's bands, which is crude at 10²¹ per cm³. Phonon drag and polarons are left out, and whether the crystal can be so doped or so heated isn't calculated.", "The remaining notes are on the crystal's structure and ground state.", "The gap in r²SCAN+rVV10 is typically 20 to 30% too narrow, by our tests."], "caution": "Some of these results are doubtful; see the notes after them.", "values": {"net_doping_per_cm3": [1e+18, 1e+19, 1e+20, 1e+21], "seebeck_coefficient_microvolt_per_K": {"300 K": [885, 686, 488, 293], "600 K": [940, 742, 543, 344], "900 K": [953, 754, 556, 357]}, "seebeck_coefficient_with_scattering_by_density_of_states_microvolt_per_K": {"300 K": [832, 634, 438, 256], "600 K": [960, 762, 564, 368], "900 K": [994, 795, 597, 399]}, "conductivity_over_relaxation_time_1e18_per_ohm_m_s": {"300 K": [0.0018, 0.018, 0.18, 1.8], "600 K": [0.0016, 0.016, 0.16, 1.6], "900 K": [0.0015, 0.015, 0.15, 1.5]}, "fermi_level_below_the_valence_band_top_eV": {"300 K": [-0.2, -0.14, -0.08, -0.02], "600 K": [-0.46, -0.34, -0.22, -0.1], "900 K": [-0.72, -0.54, -0.36, -0.18]}, "conductivity_mass_in_electron_masses": {"300 K": [15, 15, 15, 16], "600 K": [17, 17, 17, 17], "900 K": [18, 18, 18, 19]}, "seebeck_mass_in_electron_masses": {"300 K": [21, 21, 21, 21], "600 K": [16, 16, 16, 16], "900 K": [12, 12, 12, 11]}, "highest_power_factor_over_relaxation_time_1e10_W_per_m_K2_s": {"300 K": 15, "600 K": 19, "900 K": 19}, "doping_at_that_power_factor_per_cm3": {"300 K": 1e+21, "600 K": 1e+21, "900 K": 1e+21}, "seebeck_coefficient_at_that_power_factor_microvolt_per_K": {"300 K": 293, "600 K": 344, "900 K": 357}, "gap_of_these_bands_eV": 2.78}, "structure": {"cell": {"a": 7.358}, "sites": [["K", "8c", 0.25, 0.25, 0.25], ["S", "4a", 0, 0, 0]], "relaxed_in": "r²SCAN+rVV10", "starting_structure": "a measured one from the Crystallography Open Database"}, "ground_state": {"method": "r²SCAN+rVV10", "program": "dft", "energy_above_hull_meV_per_atom": 0, "magnetic_order": "none"}, "notes_on_the_results": {"notes": ["The holes are so heavy that they may hop rather than move in bands, which the calculation assumes.", "The bands have a gap of 2.78 eV, against a gap of 2.80 eV without spin–orbit coupling. Without spin–orbit coupling the ground state has a narrower gap, of 2.69 eV, but these bands' own was kept.", "Within 0.3 eV of their top, the valence bands have maxima at X (3 valleys), at X (3 valleys, 0.03 eV lower), at L (4 valleys, 0.12 eV lower), at Γ (one valley, 0.21 eV lower) and further off at other points. Valleys with a barrier of under 15 meV between them count as one.", "The highest power factor is sought among the dopings of 10¹⁷ to 10²¹ per cm³ that give the coefficient the carriers' own sign, and leave the Fermi level within 0.5 eV of the gap. At 300, 600 and 900 K it is still rising at one of those limits."]}, "run_times": {"this_property": ["r²SCAN single point, 2 runs (3 atoms): 4 s (5×5×5 k-mesh) and 4 s (7×7×7 k-mesh) on 4 vCPUs (AMD EPYC).", "r²SCAN single point with band energies, 2 runs (3 atoms, 5×5×5 k-mesh): 4 s (bands at 30 k-points) and 4 s (bands at 5 k-points) on 4 vCPUs (AMD EPYC).", "r²SCAN+SOC single point with band energies, 3 runs (3 atoms, 5×5×5 k-mesh): from 6 s (bands at 10 k-points) to 13 s (bands at 53 k-points) on 4 vCPUs (Intel Xeon), summing to 30 s.", "BoltzTraP2, band interpolation and Boltzmann transport (3 atoms, 4 bands, 47 irreducible k-points): 7 s on 4 vCPUs (AMD EPYC).", "BoltzTraP2, band interpolation and search for valleys (3 atoms, 4 bands, 47 irreducible k-points): 4 s on 4 vCPUs (AMD EPYC).", "Together these used 3.8 vCPU-minutes."]}}